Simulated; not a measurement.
{"formula": "NaScP2S6", "space_group": "Fdd2", "property": "effective masses", "method": {"name": "r²SCAN without spin–orbit coupling or phonons, as the bare bands' conductivity masses, averaged over each edge's carriers at 300 K", "program": "The DFT code and BoltzTraP2 26.3.1"}, "notes": ["A carrier's mass is the harmonic mean over directions.", "The distance to the next band is the least at one k-point, among the states within 0.1 eV of the edge.", "Coordinates of k are in the reciprocal axes of the conventional cell.", "The remaining notes are on the crystal's structure and ground state.", "The gap in r²SCAN is typically 20 to 30% too narrow, by our tests."], "caution": "Some of these results are doubtful; see the notes after them.", "values": {"electron_mass_mₑ": 3.2, "electron_masses_by_direction_mₑ": {"along c": 1.6, "along a": 3.8, "along b": 18}, "electron_density_of_states_mass_mₑ": 4.4, "effective_density_of_conduction_states_at_300_K_per_cm3": 2.3e+20, "conduction_bottom_at": "Γ", "distance_to_the_next_conduction_band_eV": 0.0, "hole_mass_mₑ": 4.0, "hole_masses_by_direction_mₑ": {"along c": 3.2, "along b": 3.8, "along a": 5.8}, "hole_density_of_states_mass_mₑ": 11, "effective_density_of_valence_states_at_300_K_per_cm3": 9.2e+20, "valence_top_at": "near k = (0.44, 0.28, 0)", "distance_to_the_next_valence_band_eV": 0.0}, "structure": {"cell": {"a": 8.277, "b": 11.262, "c": 21.775}, "sites": [["Na", "8a", 0, 0, 0], ["Sc", "8a", 0, 0, 0.3351], ["P", "16b", 0.1093, 0.4421, 0.6731], ["S", "16b", -0.0024, 0.2712, 0.8489], ["S", "16b", 0.0259, 0.2356, 0.5026], ["S", "16b", 0.0258, 0.2733, 0.667]], "relaxed_in": "r²SCAN", "starting_structure": "a calculated one from the Open Quantum Materials Database"}, "ground_state": {"method": "r²SCAN", "program": "dft", "energy_above_hull_meV_per_atom": 0, "magnetic_order": "none"}, "notes_on_the_results": {"notes": ["HSE06 puts the valence top near k = (0, 0.93, 0), so the holes' masses may differ from these."], "on_the_method": {"known_error": "We have no test on bands as narrow as its electrons' and holes', whose masses depend strongly on the functional, and whose real carriers often hop as small polarons."}}, "run_times": {"this_property": ["r²SCAN single point with band energies, 5 runs (20 atoms, 24 k-points): from 13 s (bands at 27 k-points) to 71 s (bands at 320 k-points) on 16 vCPUs, summing to 3.8 min.", "r²SCAN single point with band energies (20 atoms, 24 k-points, bands at 1 k-point): 13 s on 4 vCPUs (AMD EPYC).", "BoltzTraP2, band interpolation and Boltzmann transport (20 atoms, 12 bands, 407 irreducible k-points): 5 s on 4 vCPUs (AMD EPYC).", "Together these used 62 vCPU-minutes."]}}